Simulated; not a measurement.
{"formula": "Sc8MgIr2", "space_group": "C2/m", "property": "relaxed structure and formation energy", "method": {"name": "r²SCAN", "program": "dft", "known_error": "On alloys and other crystals with few anions or none in our tests, it missed measured formation enthalpies by 0.05 eV per atom and volumes by 1.5% on average. Its competing phases and elements may have used any of our builds. Put on one zero, their energies agreed within 0.13 meV per atom in nine of ten, but about one magnetic run in fifty ended in another state."}, "notes": ["A learned potential took the relaxation's first steps, and DFT finished it. No distortion of lower symmetry was looked for, except any that an order of spins or orbitals brings, so the crystal may be unstable against one.", "The values with spin–orbit coupling rest on a further run, with no atom moved and the spins started along c. All the others leave it out.", "The hull is built from a list of measured and predicted phases of these elements, in the same method. Most of those were relaxed by a learned potential and then loosely by DFT, which in a few left the potential's cell as it was.", "In our tests the cohesive energies of 22 transition metals missed by 0.4 eV per atom on average, and a compound carries its elements' errors in proportion.", "The states at the Fermi level are averaged over about 0.1 eV.", "A label such as Sc1 counts that element's sites, in the structure's order.", "The formation energy is relative to hcp Sc (ferromagnetic in r²SCAN, unlike the real metal; the moments lower that metal by about 40 meV per Sc atom), hcp Mg and fcc Ir.", "Our list of phases has no other structure of this formula, so none was compared."], "caution": "Some of these results are doubtful; see the notes after them.", "structure": {"cell": {"a": 16.592, "b": 4.579, "c": 6.811, "beta": 109.77}, "sites": [["Sc", "4i", 0.0992, 0, 0.4846], ["Sc", "4i", 0.1775, 0, 0.9547], ["Sc", "4i", 0.3019, 0, 0.6903], ["Sc", "4i", 0.4617, 0, 0.2448], ["Mg", "2a", 0, 0, 0], ["Ir", "4i", 0.3111, 0, 0.3061]], "relaxed_in": "r²SCAN", "before_relaxation": {"source": "a calculated one from the Alexandria database", "space_group": "C2/m", "cell": {"a": 16.546, "b": 4.58, "c": 6.814, "beta": 109.96}, "sites": [["Sc", "4i", 0.0989, 0, 0.482], ["Sc", "4i", 0.1765, 0, 0.9539], ["Sc", "4i", 0.3032, 0, 0.694], ["Sc", "4i", 0.4621, 0, 0.2417], ["Mg", "2a", 0, 0, 0], ["Ir", "4i", 0.3115, 0, 0.3085]]}}, "values": {"formation_energy_eV_per_atom": -0.441, "energy_above_hull_meV_per_atom": 76, "cohesive_energy_eV_per_atom": 4.82, "band_gap_eV": 0.0, "states_at_fermi_level_per_eV_per_atom": 0.85, "unenhanced_sommerfeld_coefficient_mJ_per_K2_per_mol_of_atoms": 2.0, "density_g_per_cm3": 5.24, "volume_Å3_per_atom": 22.13, "magnetic_order": "antiferromagnetic", "kind_of_order_is_decided_in_this_method": true, "net_moment_μB_per_formula_unit": 0.0, "formation_energy_with_spin_orbit_eV_per_atom": -0.442, "band_gap_with_spin_orbit_eV": 0.0, "states_at_fermi_level_with_spin_orbit_per_eV_per_atom": 0.87, "dimensions_of_bonding": 3, "is_polar": false, "nearest_neighbours_Å": {"Sc–Ir": 2.66, "Sc–Mg": 3.02}, "neighbours": {"Sc1": "2 Ir at 2.84 Å, 9 Sc at 3.02 to 3.37 Å and 1 Mg at 3.15 Å", "Sc2": "3 Ir (1 at 2.66 and 2 at 2.94 Å), 8 Sc at 3.02 to 3.26 Å and 1 Mg at 3.06 Å [distorted cuboctahedron]", "Sc3": "3 Ir (1 at 2.67 and 2 at 2.96 Å) and 8 Sc at 3.17 to 3.45 Å", "Sc4": "1 Ir at 2.67 Å, 2 Mg at 3.02 Å and 7 Sc at 3.21 to 3.30 Å", "Mg": "8 Sc (4 at 3.02, 2 at 3.06 and 2 at 3.15 Å) [distorted cube]", "Ir": "9 Sc at 2.66 to 2.96 Å"}, "lowest_mixture_of_other_formulas": [{"formula": "Sc11Ir4", "space_group": "Fm-3m", "share_of_atoms": 0.682, "formation_energy_eV_per_atom": -0.746, "structure_is_from": "the Materials Project"}, {"formula": "Sc4Mg3", "space_group": "I4/mmm", "share_of_atoms": 0.212, "formation_energy_eV_per_atom": -0.036, "structure_is_from": "Alexandria"}, {"formula": "Sc", "share_of_atoms": 0.106}], "energy_above_that_mixture_meV_per_atom": 76}, "notes_on_the_results": {"notes": ["DFT often gives a metal weak moments that the real one lacks, so this one's may not be real."]}, "run_times": {"relaxation_and_ground_state": ["The learned potential PET-MAD, first guess at the structure, which DFT may not use (11 atoms): 10 s on 4 vCPUs (AMD EPYC).", "r²SCAN single point, 2 runs (11 atoms): 18 s (48 k-points, spin-polarised) and 18 s (135 k-points, light settings) on 4 vCPUs.", "r²SCAN single point, 18 runs (spin-polarised): from 11 s (11 atoms, 144 k-points, light settings) to 2.0 min (22 atoms, 216 k-points) on 16 vCPUs, summing to 12 min.", "r²SCAN relaxation (11 atoms, 200 k-points, spin-polarised, 6 steps): 30 s on 16 vCPUs (AMD EPYC).", "r²SCAN single point with band energies (22 atoms, 216 k-points, bands at 125 k-points, spin-polarised): 92 s on 16 vCPUs (AMD EPYC).", "r²SCAN single point with density of states (22 atoms, 54 k-points, 432-point k-mesh for the density of states, spin-polarised): 60 s on 16 vCPUs (AMD EPYC).", "r²SCAN+SOC single point with density of states (22 atoms, 54 k-points, 432-point k-mesh for the density of states): 6.4 min on 16 vCPUs (Intel Xeon).", "Together these used 5.9 vCPU-hours."]}}